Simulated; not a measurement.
{"formula": "MgZrRh2", "space_group": "P4/mmm", "property": "relaxed structure and formation energy", "method": {"name": "r²SCAN", "program": "dft", "known_error": "On alloys and other crystals with few anions or none in our tests, it missed measured formation enthalpies by 0.05 eV per atom and volumes by 1.5% on average. Its competing phases and elements may have used any of our builds. Put on one zero, their energies agreed within 0.13 meV per atom in nine of ten, but about one magnetic run in fifty ended in another state."}, "notes": ["A learned potential took the relaxation's first steps, and DFT finished it. No distortion of lower symmetry was looked for, except any that an order of spins or orbitals brings, so the crystal may be unstable against one.", "The hull is built from a list of measured and predicted phases of these elements, in the same method. Most of those were relaxed by a learned potential and then loosely by DFT, which in a few left the potential's cell as it was.", "In our tests the cohesive energies of 22 transition metals missed by 0.4 eV per atom on average, and a compound carries its elements' errors in proportion.", "The states at the Fermi level are averaged over about 0.1 eV.", "The formation energy is relative to hcp Mg, ω-Zr (lower in r²SCAN than its usual form) and fcc Rh."], "structure": {"cell": {"a": 4.412, "c": 3.307}, "sites": [["Mg", "1a", 0, 0, 0], ["Zr", "1c", 0.5, 0.5, 0], ["Rh", "2e", 0, 0.5, 0.5]], "relaxed_in": "r²SCAN", "before_relaxation": {"source": "a calculated one from the Open Quantum Materials Database", "space_group": "P4/mmm", "cell": {"a": 4.43, "c": 3.334}, "sites": [["Mg", "1a", 0, 0, 0], ["Zr", "1c", 0.5, 0.5, 0], ["Rh", "2e", 0, 0.5, 0.5]]}}, "values": {"formation_energy_eV_per_atom": -0.828, "energy_above_hull_meV_per_atom": 21, "cohesive_energy_eV_per_atom": 5.4, "band_gap_eV": 0.0, "states_at_fermi_level_per_eV_per_atom": 0.15, "unenhanced_sommerfeld_coefficient_mJ_per_K2_per_mol_of_atoms": 0.36, "density_g_per_cm3": 8.29, "volume_Å3_per_atom": 16.09, "magnetic_order": "none", "dimensions_of_bonding": 3, "is_polar": false, "nearest_neighbours_Å": {"Mg–Rh": 2.76, "Zr–Rh": 2.76}, "neighbours": {"Mg": "8 Rh at 2.76 Å and 4 Zr at 3.12 Å", "Zr": "8 Rh at 2.76 Å, 4 Mg at 3.12 Å and 2 Zr at 3.31 Å", "Rh": "4 Mg at 2.76 Å, 4 Zr at 2.76 Å and 4 Rh at 3.12 Å"}, "shortest_distances_of_other_pairs_Å": {"Mg–Mg": 3.31}, "lowest_mixture_of_other_formulas": [{"formula": "Mg2ZrRh3", "space_group": "P-3m1", "share_of_atoms": 0.75, "formation_energy_eV_per_atom": -0.762, "structure_is_by_analogy": true}, {"formula": "ZrRh", "space_group": "Pnma", "share_of_atoms": 0.25, "formation_energy_eV_per_atom": -0.871, "structure_is_from": "the Materials Project"}], "energy_above_that_mixture_meV_per_atom": -39}, "notes_on_the_results": {"notes": ["The crystal lies 21 meV per atom above another structure of this formula, one from the Materials Project in space group Fm-3m. That structure has a formation energy of −0.850 eV per atom and 16.1 Å³ per atom, and is listed with 4 atoms in its primitive cell. On its own mesh of k-points, that structure's gap is zero in r²SCAN.", "No lower state came from starting with parallel spins.", "Its electrons could fill whole bands, but these overlap the next by at least 1.49 eV."]}, "run_times": {"relaxation_and_ground_state": ["The learned potential PET-MAD, first guess at the structure, which DFT may not use (4 atoms): 11 s on 4 vCPUs (AMD EPYC).", "r²SCAN single point, 4 runs (4 atoms): from 6 s (175 k-points, spin-polarised) to 9 s (448 k-points, spin-polarised, light settings) on 4 vCPUs (Intel Xeon), summing to 29 s.", "r²SCAN relaxation (4 atoms, 588 k-points, 5 steps): 9 s on 4 vCPUs (Intel Xeon).", "r²SCAN relaxation (4 atoms, 3,146 k-points, 6 steps): 13 s on 16 vCPUs (Intel Xeon).", "r²SCAN single point with band energies (4 atoms, 686 k-points, bands at 312 k-points): 11 s on 4 vCPUs (Intel Xeon).", "Together these used 7.5 vCPU-minutes."]}}